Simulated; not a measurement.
{"molecule": "AsBr3", "what": "The cross section and rate for the ionisation of arsenic tribromide by electrons, with its polarisability, in the gas", "formula": "AsBr3", "about": "Each species is calculated as one molecule in vacuum, in its lowest form found. Molecules are chosen to fill series, and some have never been made.", "series": ["The ions of MBr3, in the gas", "The ions of AsBr2X, in the gas", "The ions of AsX3, in the gas", "The ions of AsH₃₋ₙBrₙ, in the gas", "The ions of AsF₃₋ₙBrₙ, in the gas", "The ions of AsCl₃₋ₙBrₙ, in the gas", "The ions of AsBrₙ, in the gas"], "method": {"structure": "The lowest form found of the neutral, a singlet, from starts that the learned potential OrbMol-v2 proposed. It was relaxed in ωB97X-D3(BJ), in PySCF.", "cross_section": "The binary-encounter-Bethe (BEB) model of Kim and Rudd (Phys. Rev. A 50, 3954), a formula with no fitted constant, on the binding and kinetic energies of Hartree–Fock orbitals from PySCF 2.15.1. Those are in def2-TZVP. The level with the largest share (93%) of the orbital that ωB97X-D3(BJ)'s ion lacks is moved to ωB97M-V's vertical ionisation energy, as is any that lies above that, and the others keep Hartree–Fock's energies, which are often too deep. The rates depend strongly on those levels, so they're rougher than the peak. It's the total over all the ions that a collision gives, but leaves out excitation followed by autoionisation. Orbitals of like energies are listed together. Atoms beyond Ne have that basis uncontracted, and SBKJC core potentials, after Huo and Kim (Chem. Phys. Lett. 319, 576). Ionisation from those cores is left out.", "on_G₀W₀'s_levels": "The same sum, on ωB97X-D3(BJ)'s orbitals in that basis, with their binding energies from PySCF's G₀W₀ (density-fitted, by analytic continuation), and with no level moved. Each estimates a band of the photoelectron spectrum, without spin–orbit coupling, though beyond about 20 eV a real band often breaks up into satellites. Levels that DFT puts deeper than 40 eV only keep DFT's energies, and are marked so. A level's make-up is Löwdin's, in the free atoms' orbitals.", "dipole_and_polarisability": "ωB97M-V without its VV10 term, in PySCF, with all electrons in x2c-TZVPPall and diffuse functions. The polarisability is the electronic part alone, from the dipole in small static fields."}, "checks_against_measurements": ["On 13 measured peak cross sections of main-group molecules (etchants, CO2 and halides of Si, Ga, Ge and Sn), BEB on Hartree–Fock's levels is off by a mean of 1.54 Å² (20.6%), and it misses the limits that were set beforehand (20% in values, 50% in their differences, and 85% of those with the right sign). Its mean signed error is -9.8%, and its largest is 3.71 Å². Its differences between related molecules are 38% off, and 10 of the 11 that are clearly not zero have the right sign. On those 13, BEB on G₀W₀'s levels is off by 22.7%, and misses the limits too. On 7 more (alcohols, oxides of nitrogen and C2H2), which are too few to judge, the two are off by 12.5% and 20.6%, or 16.1% and 19.5% with a rough value for SiMe4.", "The rates, and the cross sections away from the peak, aren't checked.", "On 240 measured photoelectron bands up to 20 eV, of 50 small closed-shell molecules with no metal (matched in order), G₀W₀ is off by a mean of 0.24 eV (1.6%) and at most 1.0 eV, which passes the limit of 3% that was set beforehand. On 58 measured first bands of closed shells, many with heavy atoms, G₀W₀ is off by a mean of 0.15 eV (1.3%) and at most 0.5 eV, which passes the limit of 3% that was set beforehand. Radicals' aren't checked.", "On 16 measured polarisabilities (of hydrides, halides, three metallocenes and OsO4), ωB97M-V is off by a mean of 0.31 Å³ (3.6%), which passes the limit of 6% that was set beforehand, as do its trends. It had no case like this one, so this counts as unchecked."], "vertical_ionisation_energy_eV": {"ωB97M-V": 10.06, "PBE0-D3(BJ)": 9.91, "r²SCAN-D4": 9.83, "B2GP-PLYP-D3(BJ)": 9.99, "CCSD(T)": 10.06}, "Hartree–Fock_orbitals_[binding_eV,kinetic_eV,electrons]": [[10.5, 18.6, 2, "moved to the ionisation energy"], [11.4, 19.4, 6], [12.3, 17.4, 4], [13.8, 14.5, 2], [14.5, 16.4, 4], [21.5, 13.9, 2], [28.3, 13.5, 4], [29.9, 10.5, 2]], "BEB_cross_section_Å²": {"12 eV": 0.572, "15 eV": 2.92, "20 eV": 6.96, "30 eV": 11.6, "50 eV": 14.8, "70 eV": 15.0, "100 eV": 14.0, "200 eV": 10.4, "500 eV": 5.79, "1000 eV": 3.43}, "its_peak": {"eV": 62, "Å²": 15.0}, "BEB_rate_coefficient_for_Maxwellian_electrons_m³_per_s": {"kT = 2 eV": {"value": 4.2e-16, "with_the_methods'_highest_and_lowest_ionisation_energies": [4.2e-16, 4.4e-16]}, "kT = 3 eV": {"value": 3.7e-15, "with_the_methods'_highest_and_lowest_ionisation_energies": [3.7e-15, 3.8e-15]}, "kT = 5 eV": {"value": 2.4e-14, "with_the_methods'_highest_and_lowest_ionisation_energies": [2.4e-14, 2.4e-14]}, "kT = 10 eV": {"value": 1.2e-13, "with_the_methods'_highest_and_lowest_ionisation_energies": [1.2e-13, 1.2e-13]}}, "on_G₀W₀'s_levels": {"G₀W₀_levels_[binding_eV,kinetic_eV,electrons,make-up]": [[10.1, 19.1, 2, "68% Br 4p"], [10.7, 19.5, 6, "99% Br 4p"], [11.6, 17.4, 4, "99% Br 4p"], [12.9, 14.5, 2, "63% Br 4p, 31% As 4p"], [13.7, 16.5, 4, "67% Br 4p, 27% As 4p"], [19.4, 14.3, 2, "49% As 4s, 27% Br 4s"], [24.4, 13.7, 4, "91% Br 4s"], [25.7, 10.5, 2, "68% Br 4s, 24% As 4s"]], "BEB_cross_section_Å²": {"12 eV": 0.975, "15 eV": 3.9, "20 eV": 8.25, "30 eV": 13.4, "50 eV": 16.6, "70 eV": 16.6, "100 eV": 15.4, "200 eV": 11.3, "500 eV": 6.27, "1000 eV": 3.7}, "its_peak": {"eV": 59, "Å²": 16.8}, "BEB_rate_coefficient_for_Maxwellian_electrons_m³_per_s": {"kT = 2 eV": 5.7e-16, "kT = 3 eV": 4.7e-15, "kT = 5 eV": 2.9e-14, "kT = 10 eV": 1.4e-13}, "agreement": "Its first level, at 10.15 eV, is within 1% of ωB97M-V's vertical ionisation energy without its spin–orbit shift. Its peak is 12% above that on Hartree–Fock's levels, and its rate at kT = 3 eV is 28% above theirs."}, "in_ωB97M-V": {"dipole_moment_D": 1.29, "mean_polarisability_Å³": 14.8}, "atoms_in_ωB97X-D3(BJ)_Å": "As 0.000 0.000 0.000; Br 0.062 1.552 -1.715; Br 1.505 0.993 1.450; Br 1.382 -1.615 -0.914", "run_times": ["ωB97X-D3(BJ) relaxations of a neutral species, with its vibrations, and its single points in four functionals and with spin–orbit coupling, and its ions at that structure, its Hartree–Fock orbitals and its dipole in small fields, in PySCF (4 atoms): 638 s on 4 vCPUs (AMD EPYC).", "ωB97X-D3(BJ) single points of a neutral and its cation, with the neutral's Hartree–Fock orbitals and G0W0 levels, in PySCF (4 atoms): 135 s on 4 vCPUs (AMD EPYC)."]}